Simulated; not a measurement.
{"formula": "Ca8Pd2Sn", "space_group": "C2/m", "property": "electric field gradients and quadrupole couplings", "method": {"name": "r²SCAN", "program": "our DFT code", "known_error": "In our tests on 74 crystals, 83 quadrupole couplings of various elements lay typically 10% from the measured ones, and within 25% four times in five, though small ones can be far off."}, "notes": ["The gradients are for atoms at rest. Vzz is the tensor's principal value of largest size. A coupling is the size of eQVzz/h, for the isotope's tabulated quadrupole moment Q (Stone, IAEA, INDC(NDS)-0833, 2021). A site's number counts its element's sites in the structure's order.", "Spin–orbit coupling is left out, which can move the gradients at and beside Sn. In our tests it moved some heavy elements' by next to nothing, and Bi's in Bi₂Se₃ by over half.", "The gradient at Pd is what is left of large parts that cancel. In our repeats of gradients over 0.3 × 10²¹ V/m² that passed our other checks, our DFT code's and VASP's sizes differed by over a quarter at 3 of 36 sites of Pd and 12 of 55 of Pt."], "caution": "Some of these results are doubtful; see the notes after them.", "structure": {"cell": {"a": 9.272, "b": 13.584, "c": 5.602, "beta": 103.86}, "sites": [["Ca", "4g", 0, 0.243, 0], ["Ca", "4i", 0.3754, 0, 0.1941], ["Ca", "8j", 0.1944, 0.1321, 0.5813], ["Pd", "4h", 0, 0.3167, 0.5], ["Sn", "2a", 0, 0, 0]], "relaxed_in": "r²SCAN", "starting_structure": "a calculated one from the Alexandria database"}, "values": {"sites": {"Ca1": {"Vzz_1e21_V_per_m2": 2.98, "asymmetry": 0.51, "Vzz_axis": "at 87° to its shortest bond (to Pd)", "isotope": "43Ca", "quadrupole_coupling_size_MHz": 2.94, "highest_NQR_line_MHz": 0.613}, "Ca2": {"Vzz_1e21_V_per_m2": 2.21, "asymmetry": 0.66, "Vzz_axis": "at 73° to its shortest bond (to Pd)", "isotope": "43Ca", "quadrupole_coupling_size_MHz": 2.18, "highest_NQR_line_MHz": 0.445}, "Ca3": {"Vzz_1e21_V_per_m2": 1.94, "asymmetry": 1.0, "isotope": "43Ca", "quadrupole_coupling_size_MHz": 1.91, "highest_NQR_line_MHz": 0.366}, "Pd": {"Vzz_1e21_V_per_m2": -2.78, "asymmetry": 0.5, "isotope": "105Pd", "quadrupole_coupling_size_MHz": 44.3, "highest_NQR_line_MHz": 12.7}, "Sn": {"Vzz_1e21_V_per_m2": 8.36, "asymmetry": 0.43}}}, "ground_state": {"method": "r²SCAN", "program": "our DFT code", "energy_above_hull_meV_per_atom": 78, "magnetic_order": "none"}, "notes_on_the_results": {"notes": ["At Pd and Sn, a coarser mesh of k-points may change the gradient by up to a quarter, or by 0.04 × 10²¹ V/m² where it is small.", "Where the asymmetry is near 1, Vzz's sign and axis say little."]}, "run_times": {"this_property": ["Our DFT code, r²SCAN single point with electric field gradients, 2 runs (11 atoms): 20 s (288 k-points) and 38 s (588 k-points) on 16 vCPUs (Intel Xeon)."]}}